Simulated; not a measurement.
{"formula": "PbZrO3", "space_group": "P2_1/c", "property": "Seebeck coefficient against doping and temperature", "of": {"carriers": "holes"}, "method": {"name": "Boltzmann equation at a constant relaxation time, on r²SCAN's bands with spin–orbit coupling", "program": "The DFT code and BoltzTraP2 26.3.1", "known_error": "In our only tests with gaps over 1 eV in r²SCAN, on three oxides and TiCoSb, whose gaps reach 2.2 eV, it fell short of all 14 measured coefficients, typically by a third."}, "notes": ["BoltzTraP2 interpolated the bands from 268 k-points that symmetry leaves distinct, and misses further points near the edges by about 1 meV.", "Each mass is that of one parabolic band with as many holes and the same conductivity or Seebeck coefficient.", "The values without an axis are for grains of all orientations side by side. In so low a symmetry the axes are the conductivity's principal ones, which are found anew at each doping and temperature.", "While one sign of carrier conducts, the coefficient depends on how the relaxation time changes with energy, and not on its length. The second set of values has scattering in proportion to the density of states, which in doped crystals missed measurements by more, nearly always falling short, and sometimes had the wrong sign.", "Doping only moves the Fermi level in the static crystal's bands, which is crude at 10²¹ per cm³. Phonon drag and polarons are left out, and whether the crystal can be so doped or so heated isn't calculated.", "The remaining notes are on the crystal's structure and ground state.", "The gap in r²SCAN is typically 20 to 30% too narrow, by our tests.", "With spin–orbit coupling a gap in r²SCAN is usually too narrow, so it needn't be nearer the real one than the gap without."], "caution": "Some of these results are doubtful; see the notes after them.", "structure": {"cell": {"a": 7.13, "b": 5.564, "c": 7.651, "beta": 98.37}, "sites": [["Pb", "4e", 0.1076, 0.2418, 0.1421], ["Zr", "4e", 0.4212, 0.743, 0.0788], ["O", "4e", 0.1504, 0.6442, 0.5758], ["O", "4e", 0.3155, 0.0755, 0.4554], ["O", "4e", 0.4572, 0.5822, 0.3315]], "relaxed_in": "r²SCAN", "starting_structure": "a calculated one from the Alexandria database"}, "values": {"net_doping_per_cm3": [1e+18, 1e+19, 1e+20, 1e+21], "seebeck_coefficient_microvolt_per_K": {"300 K": [734, 536, 338, 148], "600 K": [792, 594, 396, 197], "900 K": [820, 621, 423, 223]}, "seebeck_coefficient_with_scattering_by_density_of_states_microvolt_per_K": {"300 K": [659, 461, 268, 101], "600 K": [765, 567, 370, 182], "900 K": [824, 626, 428, 236]}, "seebeck_coefficient_by_axis_microvolt_per_K": {"best conducting": {"300 K": [736, 538, 341, 149], "600 K": [793, 595, 396, 198], "900 K": [821, 623, 424, 225]}, "second": {"300 K": [725, 527, 330, 141], "600 K": [785, 586, 388, 189], "900 K": [812, 614, 416, 216]}, "third": {"300 K": [745, 546, 350, 162], "600 K": [804, 605, 407, 208], "900 K": [828, 629, 431, 231]}}, "conductivity_over_relaxation_time_1e18_per_ohm_m_s": {"300 K": [0.0091, 0.091, 0.9, 7.7], "600 K": [0.0057, 0.057, 0.56, 5.1], "900 K": [0.0041, 0.041, 0.41, 3.8]}, "conductivity_over_relaxation_time_by_axis_1e18_per_ohm_m_s": {"best conducting": {"300 K": [0.014, 0.14, 1.3, 12], "600 K": [0.0085, 0.085, 0.84, 7.7], "900 K": [0.0062, 0.062, 0.61, 5.7]}, "second": {"300 K": [0.0093, 0.093, 0.91, 7.6], "600 K": [0.0054, 0.054, 0.53, 4.8], "900 K": [0.0038, 0.038, 0.37, 3.4]}, "third": {"300 K": [0.0045, 0.045, 0.44, 3.9], "600 K": [0.003, 0.03, 0.3, 2.8], "900 K": [0.0023, 0.023, 0.23, 2.2]}}, "fermi_level_below_the_valence_band_top_eV": {"300 K": [-0.16, -0.1, -0.04, 0.03], "600 K": [-0.38, -0.26, -0.14, -0.01], "900 K": [-0.62, -0.44, -0.26, -0.07]}, "conductivity_mass_in_electron_masses": {"300 K": [3.1, 3.1, 3.1, 3.6], "600 K": [5.0, 5.0, 5.0, 5.6], "900 K": [6.9, 6.9, 6.9, 7.5]}, "seebeck_mass_in_electron_masses": {"300 K": [6.4, 6.4, 6.4, 6.0], "600 K": [5.1, 5.1, 5.0, 4.7], "900 K": [4.2, 4.2, 4.1, 3.9]}, "highest_power_factor_over_relaxation_time_1e10_W_per_m_K2_s": {"300 K": 18, "600 K": 20, "900 K": 19}, "doping_at_that_power_factor_per_cm3": {"300 K": 7e+20, "600 K": 1e+21, "900 K": 1e+21}, "seebeck_coefficient_at_that_power_factor_microvolt_per_K": {"300 K": 179, "600 K": 197, "900 K": 223}, "gap_of_these_bands_eV": 3.19}, "ground_state": {"method": "r²SCAN", "program": "dft", "energy_above_hull_meV_per_atom": 60, "magnetic_order": "none"}, "notes_on_the_results": {"notes": ["The bands have a gap of 3.19 eV, against a gap of 3.40 eV without spin–orbit coupling.", "Within 0.3 eV of their top, the valence bands have maxima at a point near k = (0.35, 0, −0.15) (2 valleys) and at the zone-boundary point k = (0.5, 0.5, −0.5) (one valley, shared by 2 bands, 0.01 eV lower). Here k is in the reciprocal axes of the conventional cell. Valleys with a barrier of under 15 meV between them count as one.", "The highest power factor is sought among the dopings of 10¹⁷ to 10²¹ per cm³ that give the coefficient the carriers' own sign, and leave the Fermi level within 0.5 eV of the gap. At 600 and 900 K it is still rising at one of those limits.", "The remaining notes are on the crystal's structure and ground state.", "Another structure of this formula, a measured one (COD 2003071) in space group Pbam, lies 26 meV per atom below the crystal."]}, "run_times": {"this_property": ["r²SCAN+SOC single point with band energies, 4 runs (20 atoms, 36 k-points): from 25 s (bands at 46 k-points) to 49 s (bands at 111 k-points) on 16 vCPUs (AMD EPYC), summing to 2.5 min.", "BoltzTraP2, band interpolation and Boltzmann transport (20 atoms, 13 bands, 268 irreducible k-points): 6 s on 4 vCPUs (AMD EPYC).", "BoltzTraP2, band interpolation and search for valleys (20 atoms, 13 bands, 268 irreducible k-points): 3 s on 4 vCPUs (AMD EPYC).", "Together these used 40 vCPU-minutes."]}}